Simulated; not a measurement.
{"formula": "La6Al2CO", "space_group": "Fm-3m", "property": "optical response and colour of a metal", "method": {"name": "r²SCAN", "program": "dft", "known_error": "In our tests on 21 metals, its reflectance near 633 nm missed the measured one by 4 percentage points in the median, but by 19 to 28 in copper, TiN and AuAl₂, and in an earlier test by 38 in VN."}, "notes": ["The spectrum is that of independent particles, without local fields or spin–orbit coupling. The free electrons' damping isn't calculated, but taken as 0.1 eV. The transitions between bands are smeared by 0.1 eV, and their lifetimes, which would smooth peaks and dips, are left out.", "A reflectance is a flat surface's at normal incidence, and the colour is that of its mirror reflection in daylight. They and ε are means over polarisations. The film is free-standing and has that mean ε, and the sunlight is AM1.5G. The sphere is far smaller than the wavelength, and a value for a range is a mean over photon energy. The dip is the lowest clear local minimum from 390 to 750 nm, and its place is only rough.", "r²SCAN misplaces the f levels of La, so the transitions from or to them are unreliable.", "The lowest plasmon is taken as the first energy at which ε₁ rises through zero with an ε₂ under 2, or under 5 if that zero is sharp. The strongest peak of energy loss can lie far higher. Over 8 eV ε₁ often grazes zero, so the plasmon can be many eV wide, and another zero could have counted. Its energy hasn't been tested against measurement."], "structure": {"cell": {"a": 10.261}, "sites": [["La", "24e", 0.2489, 0, 0], ["Al", "8c", 0.25, 0.25, 0.25], ["C", "4a", 0, 0, 0], ["O", "4b", 0.5, 0.5, 0.5]], "relaxed_in": "r²SCAN", "starting_structure": "a guess, made by putting other elements into another crystal's structure, and relaxing or resizing it with learned potentials"}, "values": {"unscreened_plasma_energy_of_free_electrons_eV": 3.22, "lowest_plasmon_eV": 8.98, "interband_onset_eV": null, "reflectance_percent": {"450 nm": 51, "550 nm": 50, "633 nm": 61, "650 nm": 62}, "permittivity_at_633_nm": {"ε1": -7.4, "ε2": 18}, "dip_in_reflectance": {"wavelength_nm": 540, "reflectance_percent": 50}, "interband_ε2": {"0.5 eV": 3.4, "0.75 eV": 19, "1 eV": 21, "1.25 eV": 28, "1.5 eV": 36, "2 eV": 17, "3 eV": 8.3, "5 eV": 5.9}, "plasmonic_quality_−ε1/ε2_at_633_nm": 0.41, "colour_CIELAB": {"L*": 78, "a*": 5, "b*": 3, "C*": 6}, "sunlight_absorbed_by_an_opaque_piece_percent": 45, "daylight_through_a_10_nm_film_percent": 31, "absorption_of_a_small_sphere_in_water_um2_per_um3": {"400 to 700 nm": 22, "700 to 1350 nm": 3.9}, "mean_interband_ε2_from_800_to_2500_nm": 23}, "ground_state": {"method": "r²SCAN", "program": "dft", "energy_above_hull_meV_per_atom": 0, "magnetic_order": "none"}, "notes_on_the_results": {"notes": ["The mean ε₁ first rises through zero at 0.54 eV, but with an ε₂ of 12 that is too damped to count as a plasmon. The lowest zero that is sharp, or has little loss, is the plasmon at 8.98 eV.", "Up to 8 eV, the mean ε₂ of the transitions between bands has local peaks of 37 at 1.5 eV, 8.1 at 4.5 eV and 5.4 at 6.2 eV. It is already over 1 at 0.3 eV, the lowest energy that is looked at, so no onset is given. A clear window, in which it stays under 1 just above the plasmon, is looked for only where the plasmon lies under 5 eV.", "Between 0.5 and 5 eV, a small sphere of it in water absorbs with its most prominent peak at 3.82 eV, where its cross-section for each volume is 56 μm² per μm³ and ε is −0.41 + 5.6i. By 5 eV that cross-section has risen further, to 86. The sphere's plasmon needs ε₁ near −3.5 and a small ε₂."]}, "run_times": {"this_property": ["r²SCAN single point with independent-particle optics (10 atoms, 6×6×6 k-mesh, 146 empty bands): 15 min on 4 vCPUs (AMD EPYC)."]}}